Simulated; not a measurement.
{"formula": "RbAg2U2S6", "space_group": "P-1", "property": "band gap", "method": {"name": "HSE06, without phonons or spin–orbit coupling", "program": "dft", "known_error": "We have no test on such magnets, and in our tests on four magnetic dioxides of actinides HSE06 missed the measured gap by 0.3 eV on average."}, "notes": ["Whether the gap is direct is judged in the zone of the magnetic cell, which is twice as large as the crystal's primitive cell and folds its bands.", "HSE06 with spin–orbit coupling isn't set up here for magnets.", "Spin–orbit coupling, which is left out, splits a partly filled f shell, and may change this gap markedly.", "The remaining notes are on the crystal's structure and ground state.", "A partly filled 5f shell has several states in r²SCAN, and a calculation can end in one that is up to 0.1 eV per atom above the lowest, with another gap and another ranking of the magnetic orders.", "The ground state's moments on uranium are the spins alone, without the orbital moments that spin–orbit coupling brings. The real moments on uranium, and their order, may be quite different, or they may vanish.", "r²SCAN puts the filled 5f levels of uranium too high and the empty ones too low, so the real gap may be much wider than r²SCAN's.", "The ground state's two gaps alone don't show whether spin–orbit coupling has inverted the bands.", "r²SCAN+rVV10 can choose the wrong magnetic order, or give one to a crystal that really has none."], "caution": "The crystal's structure or ground state is in some doubt; see the notes after the results.", "structure": {"cell": {"a": 7.262, "b": 7.179, "c": 6.837, "alpha": 64.97, "beta": 71.86, "gamma": 61.09}, "sites": [["Rb", "1a", 0, 0, 0], ["Ag", "2i", 0.3436, 0.7501, 0.4943], ["U", "2i", 0.3308, 0.3303, 0.0021], ["S", "2i", 0.0347, 0.6884, 0.7544], ["S", "2i", 0.3603, 0.539, 0.2346], ["S", "2i", 0.4166, 0.0714, 0.7638]], "relaxed_in": "r²SCAN+rVV10", "starting_structure": "a calculated one from the Alexandria database"}, "values": {"band_gap_eV": 0.4, "gap_type": "indirect", "least_direct_gap_eV": 0.49, "band_gap_with_spin_orbit_eV": null}, "ground_state": {"method": "r²SCAN+rVV10", "program": "dft", "energy_above_hull_meV_per_atom": 86, "band_gap_eV": 0.07, "band_gap_with_spin_orbit_eV": 0.05, "magnetic_order": "antiferromagnetic", "kind_of_order_is_decided_in_this_method": false}, "notes_on_the_results": {"notes": ["The remaining notes are on the crystal's structure and ground state.", "The crystal's relaxation moved far from the starting structure.", "The magnetic order is undecided, since the lowest states are too close to rank with confidence."]}, "run_times": {"this_property": ["HSE06 single point with band energies, 2 runs (22 atoms, 18 k-points, spin-polarised): 20 min (bands at 8 k-points) and 29 min (bands at 7 k-points) on 32 vCPUs (Intel Xeon).", "PBEsol+U single point, 2 runs (22 atoms, 6 k-points, spin-polarised): 64 s to 8.9 min each on 4 vCPUs (Intel Xeon).", "PBEsol+U search for the lowest filling of the orbitals (22 atoms, 6 k-points, spin-polarised, light settings): 12 min on 4 vCPUs (Intel Xeon).", "HSE06 single point with band energies, with its SCF unconverged, 2 runs (22 atoms, 18 k-points, bands at 8 k-points, spin-polarised): 4.1 to 13 min each on 32 vCPUs (Intel Xeon).", "Together these used 37 vCPU-hours."]}}